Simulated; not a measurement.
{"formula": "Y3MnAl3Si2", "space_group": "P-62m", "property": "plasma frequency and Fermi velocity", "method": {"name": "r²SCAN", "program": "The DFT code and BoltzTraP2 26.3.1", "known_error": "In our tests on 28 metals, its plasma frequencies missed the measured ones by 13% in the median and were mostly too high, most of all in the magnets Fe and FeSn, at 1.7 and 2.6 times the measured."}, "notes": ["BoltzTraP2 interpolated the bands from 70 irreducible k-points. The sums over the Fermi surface are at 300 K, without spin–orbit coupling. The plasma frequency is Drude's, unscreened. All electrons are taken to have one mean free path λ, which isn't calculated. Correlations that make electrons heavier are left out.", "These are the figures of the magnetic order that is given, and can change much with that order.", "The remaining notes are on the crystal's structure and ground state.", "r²SCAN can give a metal moments that are too large, or that the real one lacks, and can choose the wrong order."], "structure": {"cell": {"a": 6.916, "c": 4.225}, "sites": [["Y", "3f", 0.4157, 0, 0], ["Mn", "1a", 0, 0, 0], ["Al", "3g", 0.7624, 0, 0.5], ["Si", "2d", "1/3", "2/3", 0.5]], "relaxed_in": "r²SCAN", "starting_structure": "a calculated one from the Alexandria database"}, "values": {"plasma_frequency_eV": 2.08, "rms_fermi_velocity_1e5_m_per_s": 2.82, "resistivity_times_mean_free_path_1e-16_ohm_m2": 33.5, "lowest_plasma_frequency_eV": 1.96, "highest_plasma_frequency_eV": 2.3, "resistivity_times_mean_free_path_along_best_axis_1e-16_ohm_m2": 28.1, "resistivity_times_mean_free_path_along_worst_axis_1e-16_ohm_m2": 37.1}, "ground_state": {"method": "r²SCAN", "program": "dft", "energy_above_hull_meV_per_atom": 0, "magnetic_order": "antiferromagnetic"}, "notes_on_the_results": {"notes": ["The plasma frequency is 1.96 eV in the ab plane and 2.30 along c, with a root mean square of 2.08. On their own k-mesh, these sums have 0.40 states per eV and atom at the Fermi level.", "The resistivity times λ is 37.1 × 10⁻¹⁶ Ω m² in the ab plane and 28.1 along c, with a harmonic mean of 33.5."]}, "run_times": {"this_property": ["r²SCAN single point with band energies, 3 runs (18 atoms, 294 k-points, spin-polarised): from 22 s (bands at 32 k-points) to 81 s (bands at 320 k-points) on 16 vCPUs (AMD EPYC), summing to 2.2 min.", "BoltzTraP2, band interpolation and Boltzmann transport, 2 runs (18 atoms): 3 s (12 bands, 32 irreducible k-points) and 3 s (14 bands, 70 irreducible k-points) on 4 vCPUs (AMD EPYC).", "Together these used 36 vCPU-minutes."]}}